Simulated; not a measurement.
{"material": "amorphous SiO₂/largely crystalline HfO₂ with an oxide layer of 50% La and 50% Zr, at 3.6×10¹⁴ cations/cm²", "family": "thinner and thicker dipole layers between amorphous silica and largely crystalline hafnia", "design": {"dopant": "La", "codopant": "Zr", "share": 50, "cations": 4}, "added_cations_1e14_per_cm2": {"La": 1.81, "Zr": 1.81}, "method": "Learned potentials made this structure. NEP89 quenched the two films, and PET-MAD relaxed them, and then, with every mass set to 25 u, melted the middle of the stack at 5000 K, held it at 3200 K for 4.5 ps, cooled it to 1400 K in 9 ps and then to 100 K, and relaxed it. r²SCAN at 500 eV (PAW, Γ point, dipole correction) then relaxed it for up to 12 steps, towards 0.12 eV/Å. Atoms tagged 0 stayed where the potentials put them, and those tagged 2 moved as one body. The undoped stacks' and crystalline oxides' values were calculated beforehand in the DFT code, with the same PAW files. A threshold shift is the vacuum step of a blank, which is the same stack with a layer of HfO₂, less this stack's. The blank's layer has as many cations as this one. What HSE06 adds to the blank is taken from a blank with eight. No cell was tested for whether bonds still join the silica to the hafnia.", "check_against_measurements": "At this dose the method failed its check. With La, Al and Y, mean shifts from the blank were 0.165 V off, where predicting no shift gives 0.166, though the three came out in the measured order. From the stack with no layer, which wasn't the check's zero, they were 0.05 V off. The measured values were interpolated or scaled from other doses, and the other elements and quantities are unchecked at this one. Measured with La alone, in other stacks: −55 mV for each 10¹⁴/cm² (Suarez-Segovia et al., IEEE Electron Device Letters), and −0.35 V from a cap of unknown dose (Sato et al., VLSI Symposium 2008). No measured shift was compared for Zr.", "limits": "There is no silicon channel, gate metal or fixed charge, and the layer was put at the interface by hand. The potentials have no explicit long-range electrostatics. PET-MAD's energies favour large dipoles more than r²SCAN's do, so it probably exaggerates differences between layers. The slab's free faces can set its gap. The melt's height is fixed by an assumed volume for each oxide, which the added thickness mostly repeats.", "note": "This is one small glass. Its step scatters from glass to glass by 0.6 to 1.2 V, depending on the layer, so only the mean of many is a prediction. A state's shares are as the DFT code divides it among the atoms, and another division would give other shares.", "zero_of_the_shifts": "The blank only adds HfO₂ to HfO₂, which should shift nothing, yet its vacuum step lies 0.21 ± 0.05 V from that of the stack with no layer, for an unknown cause. So the zero of these shifts is unsure by about that much, and those from the blank were mostly more negative than the measured ones.", "threshold_shift_of_all_cells_V": {"mean": -0.257, "standard_error": 0.071, "cells": 127, "mean_from_the_stack_with_no_layer": -0.046}, "r2SCAN": {"vacuum_step_hafnia_less_silica_eV": -1.248, "slab_gap_eV": 4.378, "highest_filled_state_shares": {"Si": 0.0, "O": 0.94, "Hf": 0.04, "La": 0.0, "Zr": 0.01}, "lowest_empty_state_shares": {"Si": 0.0, "O": 0.4, "Hf": 0.58, "La": 0.02, "Zr": 0.0}, "threshold_shift_V": -0.086, "largest_force_left_eV_per_angstrom": 0.119, "dopants": {"La": {"effective_coordination_number": 4.18, "oxygen_bond_angstrom": 2.356, "share_of_its_oxygens_on_Si": 0.5, "share_of_its_oxygens_on_Hf": 0.6}, "Zr": {"effective_coordination_number": 4.88, "oxygen_bond_angstrom": 2.054, "share_of_its_oxygens_on_Si": 0.22, "share_of_its_oxygens_on_Hf": 0.67}}, "Si_O_Si_bridges": 45, "oxygens_on_one_Si": 6, "O_O_bonds": 0}, "structure_from_the_learned_potentials": {"cell_angstrom": [10.5, 10.5, 28.0], "elements": "Si O O Si Si O O O O Si O O O Si O Si O Si O O O O Si O Si Si Si Si O O Si O O O Si Si Si Si O O O O Si O O O Si O O O O O O O O Si O O O O O O O O O Si O Si O Si O Si O O O Hf O O Hf O Hf Hf Hf O O Hf Hf O Hf O O O Hf O Hf O O O O O Hf Hf O O Hf O Hf O O O O O O Hf Hf O O Hf O O O O O Hf O Hf O O O Hf O Hf O O O Hf Hf O O Hf O O O O O O La Zr O Zr O O La O O", "tags": "01111010111010101101110001110011001101001000010100111111110111100010000121221121212121122221121111212221221111211112212212112222221221121211212111111111111", "positions_angstrom": [[6.169, 8.598, 8.51], [0.318, 0.838, 13.825], [9.782, 3.029, 9.94], [8.483, 10.008, 10.935], [8.349, 4.214, 13.0], [3.147, 6.063, 6.751], [3.257, 6.057, 11.029], [7.966, 6.501, 6.008], [5.52, 8.15, 9.944], [2.902, 9.936, 12.167], [0.329, 0.686, 17.16], [3.481, 0.656, 8.171], [7.513, 4.124, 11.6], [1.668, 5.991, 7.442], [4.27, 9.779, 11.411], [1.436, 3.488, 6.142], [10.467, 8.643, 13.417], [9.778, 10.124, 13.783], [7.749, 8.847, 8.702], [7.972, 2.945, 13.951], [4.992, 1.559, 10.128], [1.469, 9.73, 11.361], [9.06, 3.06, 6.488], [9.16, 4.525, 7.132], [2.323, 1.757, 8.359], [0.183, 3.54, 11.197], [6.523, 5.128, 10.818], [1.777, 6.118, 10.449], [2.502, 4.258, 5.129], [5.231, 5.897, 5.351], [8.389, 7.516, 9.5], [9.881, 4.079, 12.475], [0.892, 1.212, 8.88], [1.892, 6.64, 8.921], [5.7, 9.007, 11.355], [1.513, 1.772, 13.252], [6.396, 6.218, 6.495], [1.076, 8.407, 12.269], [6.425, 4.864, 7.432], [9.197, 1.808, 7.521], [2.503, 10.402, 15.534], [5.918, 7.503, 7.351], [6.14, 3.351, 6.855], [2.119, 2.193, 6.806], [5.834, 2.175, 7.925], [3.041, 2.951, 9.28], [3.899, 4.96, 5.779], [2.574, 8.534, 13.056], [10.445, 3.09, 5.548], [4.702, 3.563, 6.106], [0.884, 7.09, 11.407], [3.925, 3.601, 11.748], [1.065, 4.699, 10.539], [8.192, 5.603, 13.793], [6.018, 8.326, 12.772], [4.379, 3.078, 10.258], [5.527, 4.215, 9.868], [9.096, 0.545, 9.865], [7.493, 2.953, 5.973], [5.563, 5.709, 11.998], [7.431, 6.315, 10.114], [9.022, 8.423, 10.724], [5.381, 3.569, 15.6], [9.209, 6.753, 8.339], [0.376, 6.528, 6.521], [5.028, 0.92, 8.59], [6.866, 10.072, 10.951], [9.854, 1.72, 9.004], [5.696, 10.062, 8.089], [9.309, 6.097, 6.891], [1.32, 4.409, 7.502], [4.021, 5.203, 12.197], [7.357, 10.123, 21.053], [5.372, 0.949, 14.906], [2.104, 2.387, 22.819], [5.608, 3.759, 21.343], [3.948, 8.609, 17.194], [9.108, 8.762, 19.09], [3.859, 6.342, 22.446], [2.138, 8.702, 19.157], [2.107, 3.757, 21.346], [5.648, 10.002, 17.656], [9.107, 9.009, 21.346], [5.696, 0.9, 19.096], [5.61, 5.197, 22.87], [7.295, 2.196, 18.737], [0.406, 7.364, 18.719], [7.356, 7.597, 20.862], [0.359, 6.344, 22.446], [0.354, 7.596, 20.862], [9.107, 7.638, 22.819], [5.638, 8.706, 19.218], [2.04, 10.033, 17.449], [5.609, 10.447, 22.869], [2.016, 4.644, 17.577], [3.193, 3.022, 17.01], [7.688, 6.072, 16.985], [9.041, 3.5, 19.228], [2.104, 7.637, 22.821], [1.114, 2.362, 11.802], [2.106, 9.008, 21.347], [7.359, 6.344, 22.445], [3.852, 7.596, 20.863], [7.542, 3.499, 17.073], [0.357, 1.094, 22.444], [0.357, 10.121, 21.056], [0.306, 2.019, 18.732], [5.664, 6.246, 18.607], [7.315, 8.772, 17.162], [0.386, 5.923, 17.152], [0.353, 2.345, 20.86], [2.132, 6.178, 18.98], [8.841, 10.363, 12.482], [9.191, 4.78, 17.627], [7.425, 7.372, 18.686], [9.107, 10.447, 22.869], [3.851, 2.345, 20.86], [5.784, 5.166, 16.791], [0.359, 4.873, 21.056], [2.108, 10.446, 22.87], [2.086, 0.969, 18.946], [5.605, 2.388, 22.815], [2.134, 3.511, 19.251], [3.862, 7.269, 18.727], [2.11, 5.196, 22.871], [3.858, 1.094, 22.444], [9.104, 2.388, 22.815], [3.858, 4.872, 21.056], [5.605, 7.638, 22.818], [9.108, 3.759, 21.344], [5.541, 3.444, 19.047], [7.358, 1.095, 22.442], [3.857, 10.121, 21.056], [9.005, 0.966, 18.831], [5.669, 6.62, 15.42], [5.607, 9.009, 21.345], [3.866, 2.142, 18.77], [7.353, 2.348, 20.859], [3.677, 5.802, 16.979], [9.16, 10.0, 17.335], [9.108, 5.197, 22.869], [9.146, 6.216, 19.053], [7.358, 4.874, 21.054], [4.012, 0.688, 17.314], [7.222, 0.873, 17.003], [0.286, 3.445, 17.308], [7.489, 7.587, 14.41], [6.808, 2.241, 15.386], [2.102, 2.709, 14.397], [3.532, 1.616, 15.398], [2.856, 0.817, 12.979], [8.956, 9.865, 15.151], [3.582, 7.343, 14.992], [0.381, 8.701, 17.194], [3.445, 5.584, 13.629]]}, "structure_after_r2SCAN": {"cell_angstrom": [10.5, 10.5, 28.0], "elements": "Si O O Si Si O O O O Si O O O Si O Si O Si O O O O Si O Si Si Si Si O O Si O O O Si Si Si Si O O O O Si O O O Si O O O O O O O O Si O O O O O O O O O Si O Si O Si O Si O O O Hf O O Hf O Hf Hf Hf O O Hf Hf O Hf O O O Hf O Hf O O O O O Hf Hf O O Hf O Hf O O O O O O Hf Hf O O Hf O O O O O Hf O Hf O O O Hf O Hf O O O Hf Hf O O Hf O O O O O O La Zr O Zr O O La O O", "tags": "01111010111010101101110001110011001101001000010100111111110111100010000121221121212121122221121111212221221111211112212212112222221221121211212111111111111", "positions_angstrom": [[6.169, 8.598, 8.51], [0.433, 0.844, 13.712], [9.775, 3.063, 9.878], [8.468, 10.014, 10.883], [8.492, 4.256, 12.88], [3.147, 6.063, 6.751], [3.31, 6.063, 11.005], [7.966, 6.501, 6.008], [5.556, 8.092, 9.936], [2.871, 9.931, 11.975], [0.456, 0.778, 16.885], [3.481, 0.656, 8.171], [7.593, 4.119, 11.527], [1.668, 5.991, 7.442], [4.235, 9.718, 11.234], [1.436, 3.488, 6.142], [10.435, 8.676, 13.286], [9.838, 10.195, 13.639], [7.749, 8.847, 8.702], [8.202, 2.944, 13.787], [5.013, 1.545, 10.128], [1.43, 9.689, 11.191], [9.06, 3.06, 6.488], [9.16, 4.525, 7.132], [2.323, 1.757, 8.359], [0.243, 3.558, 11.084], [6.563, 5.104, 10.784], [1.827, 6.096, 10.429], [2.502, 4.258, 5.129], [5.231, 5.897, 5.351], [8.396, 7.519, 9.493], [10.018, 4.204, 12.35], [0.892, 1.212, 8.88], [1.892, 6.64, 8.921], [5.664, 8.954, 11.35], [1.594, 1.784, 13.089], [6.396, 6.218, 6.495], [1.049, 8.398, 12.152], [6.425, 4.864, 7.432], [9.197, 1.808, 7.521], [2.671, 10.545, 15.266], [5.918, 7.503, 7.351], [6.14, 3.351, 6.855], [2.119, 2.193, 6.806], [5.834, 2.175, 7.925], [3.072, 2.945, 9.257], [3.899, 4.96, 5.779], [2.539, 8.574, 12.924], [10.445, 3.09, 5.548], [4.702, 3.563, 6.106], [0.886, 7.023, 11.385], [3.949, 3.582, 11.72], [1.184, 4.651, 10.416], [8.329, 5.631, 13.685], [5.859, 8.31, 12.818], [4.405, 3.065, 10.233], [5.558, 4.194, 9.844], [9.05, 0.551, 9.808], [7.493, 2.953, 5.973], [5.608, 5.661, 11.975], [7.456, 6.319, 10.115], [9.045, 8.438, 10.705], [5.498, 3.502, 15.393], [9.209, 6.753, 8.339], [0.376, 6.528, 6.521], [5.028, 0.92, 8.59], [6.855, 10.009, 10.994], [9.854, 1.72, 9.004], [5.696, 10.062, 8.089], [9.309, 6.097, 6.891], [1.32, 4.409, 7.502], [4.058, 5.177, 12.16], [7.51, 10.211, 20.748], [5.54, 0.956, 14.6], [2.256, 2.476, 22.514], [5.76, 3.847, 21.038], [4.128, 8.692, 16.878], [9.245, 8.845, 18.81], [4.012, 6.431, 22.141], [2.308, 8.786, 18.84], [2.26, 3.846, 21.041], [5.79, 10.086, 17.389], [9.259, 9.097, 21.041], [5.847, 0.999, 18.829], [5.763, 5.286, 22.564], [7.452, 2.276, 18.453], [0.564, 7.447, 18.421], [7.508, 7.685, 20.557], [0.512, 6.432, 22.141], [0.507, 7.684, 20.556], [9.26, 7.727, 22.514], [5.778, 8.788, 18.926], [2.176, 10.136, 17.144], [5.762, 10.536, 22.564], [2.167, 4.753, 17.27], [3.326, 3.122, 16.73], [7.84, 6.137, 16.72], [9.2, 3.594, 18.926], [2.257, 7.726, 22.516], [1.106, 2.325, 11.652], [2.259, 9.096, 21.042], [7.512, 6.432, 22.14], [4.005, 7.684, 20.558], [7.693, 3.565, 16.788], [0.51, 1.183, 22.139], [0.51, 10.21, 20.75], [0.469, 2.126, 18.432], [5.832, 6.324, 18.348], [7.437, 8.817, 16.869], [0.53, 6.026, 16.856], [0.506, 2.434, 20.554], [2.274, 6.264, 18.69], [8.88, 10.477, 12.38], [9.354, 4.866, 17.33], [7.575, 7.436, 18.405], [9.26, 10.535, 22.564], [4.003, 2.434, 20.555], [5.937, 5.135, 16.6], [0.512, 4.961, 20.751], [2.261, 10.535, 22.565], [2.243, 1.061, 18.637], [5.757, 2.477, 22.51], [2.274, 3.608, 18.946], [4.016, 7.345, 18.418], [2.263, 5.284, 22.566], [4.01, 1.183, 22.139], [9.257, 2.477, 22.51], [4.01, 4.96, 20.751], [5.758, 7.727, 22.512], [9.26, 3.848, 21.038], [5.689, 3.563, 18.693], [7.511, 1.184, 22.137], [4.009, 10.21, 20.751], [9.162, 1.067, 18.579], [5.874, 6.527, 15.176], [5.759, 9.098, 21.04], [4.011, 2.239, 18.471], [7.505, 2.436, 20.554], [3.869, 5.875, 16.75], [9.298, 10.101, 17.113], [9.261, 5.286, 22.564], [9.311, 6.297, 18.765], [7.511, 4.963, 20.748], [4.196, 0.797, 17.027], [7.38, 0.924, 16.77], [0.442, 3.535, 17.002], [7.688, 7.604, 14.369], [6.968, 2.22, 15.13], [2.22, 2.76, 14.172], [3.735, 1.75, 15.134], [2.906, 0.844, 12.71], [9.006, 9.978, 14.992], [3.914, 7.477, 14.656], [0.519, 8.799, 16.91], [3.475, 5.564, 13.583]]}, "run_times": ["melt and quench of 2 cells with the learned potential PET-MAD, 64 runs (155 atoms): 3,767 to 5,596 s each on 4 vCPUs (AMD EPYC, Intel Xeon).", "r²SCAN relaxation, 128 runs (155 atoms): 109 to 782 s each on 16 vCPUs (AMD EPYC, Intel Xeon).", "HSE06 single point, 3 runs (155 atoms): 532 to 714 s each on 16 vCPUs (AMD EPYC, Intel Xeon)."]}